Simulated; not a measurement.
{"formula": "Sc2HfN2", "space_group": "R-3m", "property": "surface energy and work function", "of": {"face": "(0 0 0 1)", "termination": "Sc, with N at 1.23 Å beneath it as cut"}, "method": {"name": "r²SCAN on a slab", "program": "dft", "known_error": "In our r²SCAN tests on four faces of Fe and Ni, work functions were 0.25 to 1.0 eV too low, and Fe's mean surface energy matched measurement; other magnets' are untested."}, "notes": ["The slab was started in the crystal's magnetic order, and no other was tried at the face.", "The surface stress is rough: in our test on one face of a metal, it went from 0.8 to 1.9 N/m with the mesh and the thickness.", "The cut breaks 33.6 Sc–Sc (3.43 Å) bonds per nm², for the two new faces together.", "The slab is bare and stoichiometric. A learned potential (PET-OMat) chose its cut and starting positions, from which r²SCAN relaxed it. A reconstruction may have been missed, and no other thickness was tried.", "The values leave out spin–orbit coupling."], "caution": "The crystal's structure or ground state is in some doubt; see the notes after the results.", "structure": {"cell": {"a": 3.211, "c": 23.782}, "sites": [["Sc", "6c", 0, 0, 0.2274], ["Hf", "3a", 0, 0, 0], ["N", "6c", 0, 0, 0.3877]], "relaxed_in": "r²SCAN", "starting_structure": "a calculated one from the Alexandria database", "slab": {"atoms": 10, "thickness_A": 15.9, "surface_cell": {"a": 3.21, "b": 3.21, "gamma": 120.0}}}, "values": {"surface_energy_J_per_m2": 1.38, "work_function_eV": 3.83, "tensile_surface_stress_averaged_over_directions_N_per_m": 0.1, "outer_atoms_move_out_from_slab_middle_A": {"Sc": -0.02}}, "ground_state": {"method": "r²SCAN", "program": "dft", "energy_above_hull_meV_per_atom": 81, "magnetic_order": "antiferromagnetic"}, "notes_on_the_results": {"notes": ["The remaining notes are on the crystal's structure and ground state.", "Only some starts reach its moments, and DFT often gives such a metal moments that the real one lacks, so this one's may not be real."]}, "run_times": {"this_property": ["The learned potential PET-OMat, first guess at the structure, which DFT may not use (5 atoms): 18 s on 4 vCPUs (Intel Xeon).", "The learned potential PET-OMat, screening and relaxations of candidate slabs, 3 runs (at most 96 atoms): from 29 s (1 face) to 52 s (14 faces) on 16 vCPUs, summing to 1.9 min.", "r²SCAN relaxation in a fixed cell (10 atoms, 144 k-points, spin-polarised, cell with vacuum, 5 steps): 35 s on 4 vCPUs (AMD EPYC 9R45).", "r²SCAN relaxation in a fixed cell, 3 runs (spin-polarised, cell with vacuum, 6 steps): from 2.6 min (20 atoms, 60 k-points) to 11 min (40 atoms, 30 k-points) on 16 vCPUs (Intel Xeon), summing to 20 min.", "r²SCAN single point, 2 runs (spin-polarised): 59 s (10 atoms, 289 k-points, cell with vacuum) and 4.0 min (5 atoms, 2,601 k-points) on 4 vCPUs (Intel Xeon).", "r²SCAN single point, 6 runs (spin-polarised): from 88 s (5 atoms, 2,856 k-points) to 18 min (40 atoms, 63 k-points, cell with vacuum) on 16 vCPUs (Intel Xeon), summing to 34 min.", "Together these used 15 vCPU-hours.", "These runs were for 4 cuts of its faces together."]}}